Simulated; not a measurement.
{"formula": "BaSrO2", "space_group": "P4/mmm", "property": "Seebeck coefficient against doping and temperature", "of": {"carriers": "electrons"}, "method": {"name": "Boltzmann equation at a constant relaxation time, on HSE06's bands with spin–orbit coupling, as our own script fitted them to its levels and r²SCAN's", "program": "The DFT code and BoltzTraP2 26.3.1", "known_error": "In our only tests with gaps over 1 eV in r²SCAN, on three oxides and TiCoSb, whose gaps reach 2.2 eV, it fell short of all 14 measured coefficients, typically by a third."}, "notes": ["BoltzTraP2 interpolated the bands from 270 k-points that symmetry leaves distinct, and misses further points near the edges by about 1 meV.", "Each mass is that of one parabolic band with as many electrons and the same conductivity or Seebeck coefficient.", "The values without an axis are for grains of all orientations side by side.", "While one sign of carrier conducts, the coefficient depends on how the relaxation time changes with energy, and not on its length. The second set of values has scattering in proportion to the density of states, which in doped crystals missed measurements by more, nearly always falling short, and sometimes had the wrong sign.", "The highest power factor is sought among the dopings of 10¹⁷ to 10²¹ per cm³ that give the coefficient the carriers' own sign, and leave the Fermi level within 0.5 eV of the gap.", "Doping only moves the Fermi level in the static crystal's bands, which is crude at 10²¹ per cm³. Phonon drag and polarons are left out, and whether the crystal can be so doped or so heated isn't calculated.", "The remaining notes are on the crystal's structure and ground state.", "The gap in r²SCAN is typically 20 to 30% too narrow, by our tests."], "caution": "The crystal's structure or ground state is in some doubt; see the notes after the results.", "values": {"net_doping_per_cm3": [1e+18, 1e+19, 1e+20, 1e+21], "seebeck_coefficient_microvolt_per_K": {"300 K": [-506, -311, -138, -35], "600 K": [-602, -405, -215, -69], "900 K": [-656, -458, -264, -99]}, "seebeck_coefficient_with_scattering_by_density_of_states_microvolt_per_K": {"300 K": [-425, -239, -99, -22], "600 K": [-543, -347, -169, -45], "900 K": [-603, -406, -217, -68]}, "seebeck_coefficient_by_axis_microvolt_per_K": {"a": {"300 K": [-499, -305, -135, -35], "600 K": [-599, -402, -212, -69], "900 K": [-654, -456, -262, -98]}, "c": {"300 K": [-524, -327, -143, -36], "600 K": [-610, -412, -219, -70], "900 K": [-661, -462, -267, -100]}}, "conductivity_over_relaxation_time_1e18_per_ohm_m_s": {"300 K": [0.055, 0.55, 5.5, 53], "600 K": [0.054, 0.54, 5.4, 53], "900 K": [0.054, 0.54, 5.4, 53]}, "conductivity_over_relaxation_time_by_axis_1e18_per_ohm_m_s": {"a": {"300 K": [0.059, 0.59, 5.6, 54], "600 K": [0.056, 0.56, 5.6, 53], "900 K": [0.055, 0.55, 5.5, 53]}, "c": {"300 K": [0.046, 0.47, 5.1, 52], "600 K": [0.05, 0.5, 5.1, 52], "900 K": [0.051, 0.51, 5.2, 52]}}, "fermi_level_above_the_conduction_band_bottom_eV": {"300 K": [-0.08, -0.01, 0.07, 0.32], "600 K": [-0.22, -0.1, 0.04, 0.31], "900 K": [-0.38, -0.2, -0.01, 0.3]}, "conductivity_mass_in_electron_masses": {"300 K": [0.52, 0.52, 0.52, 0.53], "600 K": [0.52, 0.52, 0.52, 0.53], "900 K": [0.52, 0.52, 0.52, 0.54]}, "seebeck_mass_in_electron_masses": {"300 K": [1.1, 1.1, 1.2, 1.2], "600 K": [1.2, 1.2, 1.2, 1.2], "900 K": [1.2, 1.2, 1.2, 1.2]}, "highest_power_factor_over_relaxation_time_1e10_W_per_m_K2_s": {"300 K": 10, "600 K": 30, "900 K": 54}, "doping_at_that_power_factor_per_cm3": {"300 K": 1e+20, "600 K": 3e+20, "900 K": 6e+20}, "seebeck_coefficient_at_that_power_factor_microvolt_per_K": {"300 K": -123, "600 K": -132, "900 K": -134}, "gap_of_these_bands_eV": 3.47}, "structure": {"cell": {"a": 3.8, "c": 5.368}, "sites": [["Ba", "1a", 0, 0, 0], ["Sr", "1d", 0.5, 0.5, 0.5], ["O", "1b", 0, 0, 0.5], ["O", "1c", 0.5, 0.5, 0]], "relaxed_in": "r²SCAN", "starting_structure": "a calculated one from the Materials Project"}, "ground_state": {"method": "r²SCAN", "program": "dft", "energy_above_hull_meV_per_atom": 52, "magnetic_order": "none"}, "notes_on_the_results": {"notes": ["The bands are r²SCAN's, corrected by a fit to HSE06's own levels at 63 k-points. Near the edges the fit misses a point that is left out of it by about 2 meV, on average.", "The bands have a gap of 3.47 eV, against a gap of 2.51 eV in r²SCAN with spin–orbit coupling.", "Within 0.3 eV of their bottom, the conduction bands have minima at Γ (one valley) and at M (one valley, shared by 2 bands, 0.02 eV higher). Valleys with a barrier of under 15 meV between them count as one.", "The remaining notes are on the crystal's structure and ground state.", "Another structure of this formula, one from the Materials Project in space group R-3m, lies 29 meV per atom below the crystal."]}, "run_times": {"this_property": ["r²SCAN+SOC single point with band energies, 5 runs (4 atoms, 108 k-points): from 15 s (bands at 8 k-points) to 31 s (bands at 72 k-points) on 4 vCPUs (Intel Xeon), summing to 1.8 min.", "r²SCAN+SOC single point with band energies (4 atoms, 108 k-points, bands at 160 k-points): 12 s on 16 vCPUs (Intel Xeon).", "Gaussian-process model of a hybrid's correction to the bands, 3 runs: 1 to 2 s each on 4 vCPUs (AMD EPYC), summing to 5 s.", "HSE06+SOC single point with band energies, 2 runs (4 atoms, 64 k-points, light settings): 23 s (bands at 28 k-points) and 25 s (bands at 20 k-points) on 16 vCPUs (Intel Xeon).", "BoltzTraP2, band interpolation and Boltzmann transport (4 atoms, 8 bands, 270 irreducible k-points): 7 s on 4 vCPUs (AMD EPYC).", "BoltzTraP2, band interpolation and search for valleys (4 atoms, 8 bands, 270 irreducible k-points): 4 s on 4 vCPUs (AMD EPYC).", "Together these used 24 vCPU-minutes."]}}